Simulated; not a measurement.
{"formula": "CaLa2Sn", "space_group": "P4/mmm", "property": "Mössbauer parameters", "of": {"nucleus": "119Sn"}, "method": {"name": "r²SCAN", "program": "our DFT code", "known_error": "In our tests its isomer shifts missed 27 measured ones by 0.12 mm/s on average, and its splittings were typically a quarter off, and too large for tin(II)."}, "notes": ["The parameters are for atoms at rest. Velocities are for the γ ray of 23.87 keV. The splitting has the sign of eQVzz, for the excited level's tabulated quadrupole moment Q of −132 mb (Stone, IAEA, INDC(NDS)-0833, 2021).", "The isomer shift is against CaSnO₃ or SnO₂, from the density at the nucleus by a straight line that is fitted to the measured shifts of 27 sites. How well it ranks similar crystals hasn't been tested.", "Spin–orbit coupling is left out, which can move the gradients at and beside Sn. In our tests it moved some heavy elements' by next to nothing, and Bi's in Bi₂Se₃ by over half."], "structure": {"cell": {"a": 5.018, "c": 5.102}, "sites": [["Ca", "1a", 0, 0, 0], ["La", "2e", 0, 0.5, 0.5], ["Sn", "1c", 0.5, 0.5, 0]], "relaxed_in": "r²SCAN", "starting_structure": "a calculated one from the Alexandria database"}, "values": {"sites": {"Sn": {"isomer_shift_mm_per_s": 1.76, "quadrupole_splitting_mm_per_s": 0.17, "Vzz_1e21_V_per_m2": -2.09, "asymmetry": 0, "Vzz_axis": "along c"}}}, "ground_state": {"method": "r²SCAN", "program": "our DFT code", "energy_above_hull_meV_per_atom": 82, "magnetic_order": "none"}, "repeats": [{"of": "a Mössbauer calculation", "report": ["Mössbauer parameters of ¹¹⁹Sn, by VASP in r²SCAN, for the crystal at rest and without moments. Every atom is held where it was in our DFT code's calculation of the quadrupole splitting.", "Sn: quadrupole splitting +0.17 mm/s, from Vzz = −2.05 along c and η = 0.", "Vzz is in 10²¹ V/m², and the splitting is for Q = −132 mb.", "Spin–orbit coupling is left out, which can move the gradients at and beside Sn.", "By ABINIT in r²SCAN, with every atom held where it was in our DFT code's calculation, the isomer shift of ¹¹⁹Sn is +1.74 mm/s at Sn. ABINIT freezes the core electrons, so it has a straight-line calibration of its own, which misses 27 measured sites by 0.12 mm/s on average.", "ABINIT's shift is for our DFT code's structure, and comes from a line of its own, fitted to nearly the same measured crystals. The number of sites follows from the structure, which the repeat holds, so it isn't checked."]}], "notes_on_the_results": {"notes": ["By Löwdin's projections, Sn's valence shell holds 1.40 s and 3.22 p electrons, of which the p orbital along the axis of Vzz holds 1.04 electrons, and the two across it 1.09 each on average. These counts move charge from anions to cations, so they compare only between sites with like neighbours, and to about 0.03 electron. In our tests an imbalance of under 0.2 electron followed the gradient poorly. In a few test crystals an s electron was worth about +3.6 mm/s of shift, and a p electron −0.4."]}, "run_times": {"this_property": ["Our DFT code, r²SCAN single point with electric field gradients (4 atoms, 7,680 k-points): 22 s on 16 vCPUs (AMD EPYC).", "Our DFT code, r²SCAN single point with electric field gradients (4 atoms, 3,136 k-points): 28 s on 4 vCPUs (AMD EPYC).", "Our DFT code, r²SCAN single point (4 atoms, 1,694 k-points): 21 s on 4 vCPUs (Intel Xeon).", "Together these used 9.1 vCPU-minutes."]}}